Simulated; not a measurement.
{"formula": "SnTaV2O8", "space_group": "Cmmm", "property": "magnetic ordering temperature, exchange couplings and magnons", "method": {"name": "r²SCAN linear response, with a classical Monte Carlo", "program": "The DFT code and UppASD 6.0.2"}, "notes": ["The spins are turned slightly, with all the electrons free to relax, and the energy is mapped on E = −Σ J e·e over pairs of unit vectors, so a positive J favours parallel spins.", "The response leaves out the U with which the crystal was relaxed.", "The Curie–Weiss temperature is much rougher than an ordering temperature, and can have the wrong sign where couplings compete.", "A coupling's neighbours are the number of such pairs that an atom of its first site has, on average.", "The values leave out spin–orbit coupling.", "The remaining notes are on the crystal's structure and ground state.", "r²SCAN+U can choose the wrong magnetic order, or give one to a crystal that really has none."], "caution": "Some of these results are doubtful; see the notes after them.", "values": {"curie_temperature_K": 99, "mean_field_temperature_K": 203, "curie_weiss_temperature_K": 203, "model_keeps_the_order": true, "magnon_bandwidth_meV": 133, "spin_wave_stiffness_meV_Å2": 126, "exchange_stiffness_pJ_per_m": 1.1, "mean_spins_with_what_they_induce_μB": {"V": 1.5}, "chief_couplings": [{"pair": "V–V", "distance_Å": 3.11, "neighbours": 1, "J_meV": 32.7}, {"pair": "V–V", "distance_Å": 3.11, "neighbours": 1, "J_meV": 10.6}, {"pair": "V–V", "distance_Å": 4.61, "neighbours": 4, "J_meV": 1.0}, {"pair": "V–V", "distance_Å": 5.56, "neighbours": 4, "J_meV": 0.9}, {"pair": "V–V", "distance_Å": 5.56, "neighbours": 4, "J_meV": 0.3}, {"pair": "V–V", "distance_Å": 6.22, "neighbours": 2, "J_meV": -0.9}]}, "structure": {"cell": {"a": 6.481, "b": 6.553, "c": 6.221}, "sites": [["Sn", "2a", 0, 0, 0], ["Ta", "2d", 0, 0, 0.5], ["V", "4l", 0, 0.5, 0.2495], ["O", "4g", 0.3128, 0, 0], ["O", "4h", 0.3048, 0, 0.5], ["O", "8n", 0, 0.2011, 0.2598]], "relaxed_in": "r²SCAN+U (U = 1 eV on V)", "starting_structure": "a calculated one from the Alexandria database"}, "ground_state": {"method": "r²SCAN+U", "program": "dft", "energy_above_hull_meV_per_atom": 49, "magnetic_order": "ferromagnetic"}, "notes_on_the_results": {"notes": ["An oxide or a halide without a gap is often a false metal, whose couplings can be far from the real crystal's.", "In this calculation it is a metal.", "All of one atom's couplings add up to: V +52.6 meV. The model fades them out between 12 and 24 Å, and each sum is of the faded ones, though the chief couplings are given whole.", "In the model this order is stable against every small turn, so no spiral, canting or other order lies lower.", "The magnons are from linear spin-wave theory without anisotropy. Their stiffness is the geometric mean of three principal values that run from 75 to 230 meV Å². The higher magnons would be broadened by the electrons' spin flips.", "The response is on a k-mesh of 864 points, with a smearing of 0.1 eV.", "A metal's distant couplings converge slowly. In our test on 142 metals of up to 16 atoms, by the force theorem, a k-mesh 1.5 times as fine, with the couplings faded out by 36 Å, changed the mean-field temperature by a median 1%. It changed those stiffnesses and magnon speeds that we would give as values by a median 3%, and one in ten by over 14%, and it reversed the order's stability against small turns in 9 of the metals.", "The remaining notes are on the crystal's structure and ground state.", "The crystal comes out as a metal with its U, which suits insulators: a U favours moments, and an order of charges or orbitals that would open a gap can be missed."]}, "run_times": {"this_property": ["r²SCAN single point (12 atoms, 108 k-points, spin-polarised, light settings): 19 s on 4 vCPUs (AMD EPYC).", "r²SCAN single point with exchange couplings (12 atoms, 864 k-points, spin-polarised): 11 min on 8 vCPUs (Intel Xeon).", "UppASD, classical Heisenberg Monte Carlo temperature scan with the model's ground state and spin waves (2 spins and 886 couplings per cell, supercells of some thousands of spins): 4.1 min on 2 vCPUs (Intel Xeon).", "Together these used 1.7 vCPU-hours."]}}